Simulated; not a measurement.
{"formula": "BiIn2Se4", "space_group": "P4/nnc", "property": "point defect", "of": {"defect": "interstitial H"}, "method": {"name": "r²SCAN+rVV10 supercell at one k-point, searched from several starting structures in PBEsol, corrected for its size, and set against HSE06's band edges", "program": "VASP 6.6.1, with our DFT code for the band edges and the permittivity, and pydefect 0.10.1 for the correction", "known_error": "Hydrogen's levels were 0.07 eV from measured ones on average in eight semiconductors; formation energies were 0.5 eV off for Schottky and Frenkel pairs, nearly all in halides, and a like calculation of neutral oxygen vacancies was 0.8 eV off."}, "notes": ["Charges from +1 to −1 were calculated, in a supercell of 56 atoms whose images lie 11.1 Å apart. There, at one mean-value k-point, away from Γ, VASP relaxed twelve defect structures with PBEsol, and then, with r²SCAN+rVV10, the best at each charge that the defect held. A relaxation stops, often at its first step in the second functional, once it is predicted to gain under 4 meV more in the first or 8 meV in the second, and that gain is counted. One that runs out of steps may have up to 50 meV left. The size correction (after Kumagai and Oba) uses a static permittivity of 10.6 to 19.8 by axis.", "H₂ is taken as no richer than at 1000 K and 1 bar, and all else is at 0 K.", "Only its likeliest places were calculated, so a lower one may have been missed. Only the nearest neighbours are listed, so longer bonds may be left out.", "The remaining notes are on the crystal's structure and ground state.", "Without spin–orbit coupling, the gap in r²SCAN+rVV10 of a compound of Pb, Bi or Po can be far wider than the real one, as it is in PbTe and Bi₂Te₃.", "With spin–orbit coupling a gap in r²SCAN+rVV10 is usually too narrow, so it needn't be nearer the real one than the gap without."], "caution": "Some of these results are doubtful; see the notes after them.", "values": {"host_band_gap_eV": 2.29, "stable_charges": [1, 0, -1], "transition_levels": [{"charges": "+1/0", "above_valence_band_eV": 1.25, "below_conduction_band_eV": 1.04}, {"charges": "0/-1", "above_valence_band_eV": 1.7, "below_conduction_band_eV": 0.6}], "formation_energy_with_fermi_level_at_valence_band_top_eV": {"+1": 0.39, "0": 1.64, "-1": 3.34}, "formation_energy_with_fermi_level_in_mid_gap_eV": 1.53, "growth_for_these_energies": {"favours_the_defect": "most", "chemical_potentials_from_elements_at_0_K_eV": {"H": -0.71}, "in_equilibrium_with": ["H₂ gas at 1000 K and 1 bar"]}, "unpaired_electrons": {"+1": 0, "0": 1, "-1": 0}, "capture_of_a_carrier": {"charge_before": 0, "captures": "hole", "zero_phonon_line_eV": 1.25, "relaxation_energy_eV": 0.67, "mean_phonon_energy_meV": null, "huang_rhys_factor": null, "classical_barrier_to_nonradiative_capture_eV": null, "emission_peak_if_radiative_eV": 0.58, "emission_width_at_300_K_eV": 0.45}}, "structure": {"origin_choice": 2, "cell": {"a": 7.837, "c": 13.611}, "sites": [["Bi", "4e", 0.25, 0.25, 0.1322], ["In", "4c", 0.25, 0.75, 0.75], ["In", "4d", 0.25, 0.75, 0], ["Se", "16k", 0.064, 0.5789, 0.1257]], "relaxed_in": "r²SCAN+rVV10", "starting_structure": "a guess, made by putting other elements into another crystal's structure, and relaxing or resizing it with learned potentials"}, "ground_state": {"method": "r²SCAN+rVV10", "program": "our DFT code", "energy_above_hull_meV_per_atom": 0, "magnetic_order": "none"}, "notes_on_the_results": {"notes": ["Aligned by the mean electrostatic potential, HSE06's valence-band top lies 0.19 eV below r²SCAN+rVV10's, and its conduction-band bottom 0.16 eV above r²SCAN+rVV10's, whose gap is 1.94 eV with the supercell's settings. These values leave out spin–orbit coupling, which narrows the ground state's gap by 0.46 eV. Unless it is said below, a deep level stays put while those edges move, so its depth changes by that edge's shift.", "At a charge of +1, it has 1 Se at 1.49 Å. At a charge of 0, with one unpaired electron and 76% of the atoms' spin on one Bi, it has 1 Bi at 1.83 Å. At a charge of −1, it has 1 Bi at 1.88 Å.", "At a charge of 0 the defect can capture a hole from the valence-band top, which frees 1.25 eV. The atoms then rearrange, by 12.7 amu^½ Å in mass-weighted distance, and give 0.67 eV to phonons, so the emission peaks at 0.58 eV. An atom moves by 1.5 Å or more, so that distance is too long if a like site lies nearer. By the forces that set off that motion, the phonons' mean energy is 15 meV, and so the Huang–Rhys factor is 44. That makes the band 0.24 eV wide at half its height in the cold, and 0.45 eV at 300 K. The two states' parabolas cross 0.13 eV up, which is the classical barrier to capture without light. Any error in HSE06's gap passes into these energies. One pair of parabolas doesn't describe so long a move, so the phonons' energy, the Huang–Rhys factor and the barrier can't be trusted. In our tests in GaN, this method's emission peaks were 0.15 to 0.9 eV too low.", "At a charge of +1 at least one starting structure didn't settle, or rearranged the whole cell, and is left out.", "The remaining notes are on the crystal's structure and ground state.", "The ground state's band edges weren't searched for again with spin–orbit coupling, so its gap with that may be too wide."]}, "run_times": {"this_property": ["Our DFT code, r²SCAN single point (28 atoms, 18 k-points): 26 s on 4 vCPUs (AMD EPYC).", "Our DFT code, r²SCAN single point (28 atoms, 75 k-points): 13 s on 16 vCPUs (AMD EPYC).", "Our DFT code, r²SCAN single point with band energies, 3 runs (28 atoms, 18 k-points): from 14 s (bands at 16 k-points) to 36 s (bands at 17 k-points) on 16 vCPUs (AMD EPYC), summing to 68 s.", "Our DFT code, HSE06 single point with band energies (28 atoms, 18 k-points, bands at 2 k-points): 4.2 min on 32 vCPUs (AMD EPYC).", "Our DFT code, r²SCAN single point with band energies (28 atoms, 32 k-points, bands at 4 k-points): 14 s on 16 vCPUs (AMD EPYC).", "Our DFT code, r²SCAN DFPT Γ-point phonons, permittivity and Born charges with their ground state (28 atoms, 16 k-points, further k-points of its own for the field's response): 2.0 min on 16 vCPUs (AMD EPYC).", "pydefect, finite-size charge corrections, 14 runs: 2 to 3 s each on 4 vCPUs (AMD EPYC), summing to 32 s.", "Its runs, timed or not, include those on the perfect crystal, and any on an element, but not those behind its hull of competing phases."]}}